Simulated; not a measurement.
{"formula": "Ca2RhGa6", "space_group": "C2/m", "property": "plasma frequency and Fermi velocity", "method": {"name": "r²SCAN", "program": "The DFT code and BoltzTraP2 26.3.1", "known_error": "In our tests on 28 metals, its plasma frequencies missed the measured ones by 13% in the median and were mostly too high, most of all in the magnets Fe and FeSn, at 1.7 and 2.6 times the measured."}, "notes": ["BoltzTraP2 interpolated the bands from 889 irreducible k-points. The sums over the Fermi surface are at 300 K, without spin–orbit coupling. The plasma frequency is Drude's, unscreened. All electrons are taken to have one mean free path λ, which isn't calculated. Correlations that make electrons heavier are left out."], "values": {"plasma_frequency_eV": 3.66, "rms_fermi_velocity_1e5_m_per_s": 6.28, "resistivity_times_mean_free_path_1e-16_ohm_m2": 24.6, "lowest_plasma_frequency_eV": 3.27, "highest_plasma_frequency_eV": 3.93, "resistivity_times_mean_free_path_along_best_axis_1e-16_ohm_m2": 22.1, "resistivity_times_mean_free_path_along_worst_axis_1e-16_ohm_m2": 29.9}, "structure": {"cell": {"a": 10.147, "b": 5.756, "c": 5.999, "beta": 106.13}, "sites": [["Ca", "4i", 0.3536, 0, 0.1469], ["Rh", "2a", 0, 0, 0], ["Ga", "4i", 0.1187, 0, 0.683], ["Ga", "8j", 0.1323, 0.2712, 0.3299]], "relaxed_in": "r²SCAN", "starting_structure": "a calculated one from the Alexandria database"}, "ground_state": {"method": "r²SCAN", "program": "dft", "energy_above_hull_meV_per_atom": 69, "magnetic_order": "none"}, "notes_on_the_results": {"notes": ["The plasma frequency is 3.93 eV along b, 3.76 at 21° from c and 3.27 at 3° from [101], with a root mean square of 3.66. On their own k-mesh, these sums have 0.24 states per eV and atom at the Fermi level.", "The resistivity times λ is 22.1 × 10⁻¹⁶ Ω m² along b, 23.2 at 18° from c and 29.9 at 18° from the normal to the bc plane, with a harmonic mean of 24.6."]}, "run_times": {"this_property": ["r²SCAN single point with band energies, 5 runs (9 atoms, 288 k-points): from 8 s (bands at 129 k-points) to 24 s (bands at 889 k-points) on 16 vCPUs (AMD EPYC), summing to 78 s.", "BoltzTraP2, band interpolation and Boltzmann transport, 3 runs (9 atoms, 5 bands): from 4 s (129 irreducible k-points) to 10 s (889 irreducible k-points) on 4 vCPUs (AMD EPYC), summing to 20 s.", "Together these used 22 vCPU-minutes."]}}